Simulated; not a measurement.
{"formula": "Cs2RaAm2O7", "space_group": "I4/mmm", "property": "magnetic ground state among collinear orders", "method": {"name": "r²SCAN", "program": "dft", "known_error": "On compounds of Ce, Yb and the actinides in our tests, it told rightly whether a magnet has a net moment or is an antiferromagnet in 29 of 41, and gave moments to 30 of 43 that have no magnetic order."}, "notes": ["The moments are spins alone, and a site's is that within a sphere whose radius is about 0.4 of its atom's shortest bond.", "A label such as O2 counts that element's sites, in the structure's order.", "The values with spin–orbit coupling rest on a further run, with no atom moved and the spins started along c. All the others leave it out.", "Nearly all the compounds of Am and Ra from which the hull is built are copies of like elements' compounds, so a missing competing phase is likelier than usual.", "A partly filled 5f shell has several states in r²SCAN, and a calculation can end in one that is up to 0.1 eV per atom above the lowest, with another gap and another ranking of the magnetic orders. In our tests against measurement, r²SCAN bound trivalent americium too weakly, by about 0.8 eV for each Am atom, and tetravalent by 0.4. So it can make americium divalent where it really isn't.", "The moments on americium are the spins alone, without the orbital moment, which opposes the spin and is usually as large or larger. The real moments on americium, and their order, may be quite different, or they may vanish.", "The fillings of the 5f orbitals in these states weren't compared, so some of the difference between them may not be a coupling of the spins.", "r²SCAN puts the filled 5f levels of americium too high and the empty ones too low, so the real gap may be much wider than r²SCAN's, as it was by 1.5 to 2 eV in our tests of three dioxides.", "With spin–orbit coupling a gap in r²SCAN is usually too narrow, so it needn't be nearer the real one than the gap without."], "caution": "Some of these results are doubtful; see the notes after them.", "structure": {"cell": {"a": 4.377, "c": 23.591}, "sites": [["Cs", "4e", 0, 0, 0.1913], ["Ra", "2a", 0, 0, 0], ["Am", "4e", 0, 0, 0.4081], ["O", "2b", 0, 0, 0.5], ["O", "4e", 0, 0, 0.3252], ["O", "8g", 0, 0.5, 0.0862]], "relaxed_in": "r²SCAN", "starting_structure": "a guess, made by putting other elements into another crystal's structure, with its cell estimated from like compounds, by learned potentials and a fit to DFT's volumes"}, "values": {"magnetic_order": "antiferromagnetic", "kind_of_order_is_decided_in_this_method": true, "net_moment_μB_per_formula_unit": 0.0, "site_moments_μB": {"Am": [3.81, -3.81], "O2": [0.17, -0.17]}, "with_spin_orbit": {"sizes_of_spin_moments_μB": {"Am": 3.6, "O": {"from": 0.0, "to": 0.15}}}, "without_it_on_the_same_k_points": {"sizes_of_spin_moments_μB": {"Am": 3.81, "O": {"from": 0.0, "to": 0.17}}}, "list_of_orders": [{"order": "the ground state's order (spins opposed in all of the Am–Am pairs at 4.34 Å, all at 4.38 Å and half at 8.07 Å)", "energy_meV_per_magnetic_atom": -52}, {"order": "spins opposed in all of the Am–Am pairs at 4.34 Å, half at 4.38 Å and half at 8.07 Å", "energy_meV_per_magnetic_atom": -46}, {"order": "spins opposed in all of the Am–Am pairs at 4.34 Å, none at 4.38 Å and none at 8.07 Å", "energy_meV_per_magnetic_atom": -37}, {"order": "spins opposed in all of the Am–Am pairs at 4.34 Å, none at 4.38 Å and all at 8.07 Å", "energy_meV_per_magnetic_atom": -37}, {"order": "parallel spins", "energy_meV_per_magnetic_atom": 0}]}, "ground_state": {"method": "r²SCAN", "program": "dft", "energy_above_hull_meV_per_atom": 0}, "notes_on_the_results": {"notes": ["By their coarse meshes of k-points, the list's energies can be several meV off.", "Spins are opposed in all of the Am–Am pairs at 4.33 Å and in all at 4.38 Å. The pairs that O bridges at over 140° are Am–O–Am at 4.33 Å (180°) and 4.38 Å (173°), all opposed.", "This is the lowest state found from eight collinear starts. The list's distances and energies, per Am, are from rougher runs with fewer k-points, on the structure relaxed from parallel spins. With the two compared states relaxed and with the full k-points, this state lies 56 meV per Am below parallel spins. The list leaves out further states, from −17.1 up."]}}